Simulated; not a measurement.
{"formula": "C7H6Cl2N4", "space_group": "P2_1/c", "property": "point defect", "of": {"defect": "S on Cl's site", "site": ["Cl", "4e", 0.3892, 0.1036, 0.7794]}, "method": {"name": "r²SCAN+rVV10 supercell at one k-point, searched from several starting structures in PBEsol, corrected for its size, and set against HSE06's band edges", "program": "VASP 6.6.1, with our DFT code for the band edges and the permittivity, and pydefect 0.10.1 for the correction", "known_error": "Twenty-four acceptors' levels were 0.26 eV from measured ones on average, and mostly too deep; formation energies were 0.5 eV off for Schottky and Frenkel pairs, nearly all in halides, and a like calculation of neutral oxygen vacancies was 0.8 eV off."}, "notes": ["Charges from +1 to −1 were calculated, in a supercell of 228 atoms whose images lie 10.0 Å apart. There, at one mean-value k-point, away from Γ, VASP relaxed eleven defect structures with PBEsol, and then, with r²SCAN+rVV10, the best at each charge that the defect held. A relaxation stops, often at its first step in the second functional, once it is predicted to gain under 4 meV more in the first or 8 meV in the second, and that gain is counted. One that runs out of steps may have up to 50 meV left. The size correction (after Kumagai and Oba) uses a static permittivity of 2.7 to 3.8 by axis. Of two sites it is on the one that is lowest at a charge of −1, by 0.65 eV in PBEsol. Its other charges were started only there, and on another site its levels may differ.", "The remaining notes are on the crystal's structure and ground state.", "In a crystal of molecules, the gap in r²SCAN+rVV10 was typically 35 to 45% narrower than by G₀W₀ in our tests."], "caution": "Some of these results are doubtful; see the notes after them.", "structure": {"cell": {"a": 4.127, "b": 10.005, "c": 21.21, "beta": 98.42}, "sites": [["C", "4e", 0.0611, 0.0022, 0.418], ["C", "4e", 0.0725, 0.0125, 0.9248], ["C", "4e", 0.1717, 0.0027, 0.1258], ["C", "4e", 0.1542, 0.1389, 0.4378], ["C", "4e", 0.1704, 0.1426, 0.9438], ["C", "4e", 0.2816, 0.1366, 0.1513], ["C", "4e", 0.3112, 0.6176, 0.6553], ["H", "4e", 0.1573, 0.2154, 0.1216], ["H", "4e", 0.1809, 0.5678, 0.9532], ["H", "4e", 0.2032, 0.0113, 0.5908], ["H", "4e", 0.1988, 0.5719, 0.4496], ["H", "4e", 0.2301, 0.1488, 0.2001], ["H", "4e", 0.5456, 0.1496, 0.1531], ["N", "4e", 0.0108, 0.2481, 0.9107], ["N", "4e", 0.2315, 0.74, 0.6387], ["N", "4e", 0.3879, 0.1742, 0.4842], ["N", "4e", 0.4001, 0.19, 0.9887], ["Cl", "4e", 0.2059, 0.5389, 0.8433], ["Cl", "4e", 0.3892, 0.1036, 0.7794]], "relaxed_in": "r²SCAN+rVV10", "starting_structure": "a measured one from the Crystallography Open Database"}, "values": {"host_band_gap_eV": 3.65, "stable_charges": [1, 0, -1], "transition_levels": [{"charges": "+1/0", "above_valence_band_eV": 0.61, "below_conduction_band_eV": 3.04}, {"charges": "0/-1", "above_valence_band_eV": 2.19, "below_conduction_band_eV": 1.46}], "formation_energy_with_fermi_level_at_valence_band_top_eV": {"+1": 1.14, "0": 1.75, "-1": 3.94}, "formation_energy_with_fermi_level_in_mid_gap_eV": 1.75, "growth_for_these_energies": {"chemical_potentials_from_elements_at_0_K_eV": {"S": -0.14, "Cl": -0.4}, "in_equilibrium_with": ["the phases into which the crystal would decompose, in its place", "elemental C", "solid C₂Cl₆ from the Materials Project", "solid S₂Cl₂ from the Materials Project"]}, "unpaired_electrons": {"+1": 0, "0": 1, "-1": 0}, "capture_of_a_carrier": {"charge_before": -1, "captures": "hole", "zero_phonon_line_eV": 2.19, "relaxation_energy_eV": 0.18, "mean_phonon_energy_meV": 97, "huang_rhys_factor": null, "classical_barrier_to_nonradiative_capture_eV": 5.51, "emission_peak_if_radiative_eV": 2.01, "emission_width_at_300_K_eV": 0.32}}, "ground_state": {"method": "r²SCAN+rVV10", "program": "our DFT code", "energy_above_hull_meV_per_atom": 360, "magnetic_order": "none"}, "notes_on_the_results": {"notes": ["Aligned by the mean electrostatic potential, HSE06's valence-band top lies 0.37 eV below r²SCAN+rVV10's, and its conduction-band bottom 0.39 eV above r²SCAN+rVV10's, whose gap is 2.89 eV with the supercell's settings. Unless it is said below, a deep level stays put while those edges move, so its depth changes by that edge's shift.", "At a charge of −1, it has 1 C at 1.70 Å, where Cl had 1 C at 1.72 Å. At a charge of 0, with one unpaired electron and 54% of the atoms' spin on one S, it has 1 C at 1.71 Å, where Cl had 1 C at 1.72 Å. At a charge of +1, it has 1 C at 1.77 Å and 1 Cl at 2.04 Å, where Cl had 1 C at 1.72 Å, and one Cl atom has moved 1.4 Å towards the defect's site.", "By these energies the crystal can't form from Cl₂, H₂ and N₂ at 1000 K and 1 bar (−1.20 eV for Cl, −0.71 eV for H and −1.03 eV for N), so, of the growths that its competing phases allow, the one that needs the least of those gases is taken, whether or not it is the best. These energies put the crystal 354 meV per atom above its competing phases of other formulas, so it is taken as level with them, which narrows the chemical potentials' range or fixes them.", "At a charge of −1 the defect can capture a hole from the valence-band top, which frees 2.19 eV. The atoms then move, by 1.6 amu^½ Å in mass-weighted distance, and give 0.18 eV to phonons, so the emission peaks at 2.01 eV. Of that relaxation, 0.05 eV is the correction for the cell's size, mostly for the ions' polarisation beyond it. The motion and its forces are only those within the cell. By the forces that set off that motion, the phonons' mean energy is 97 meV, and so the Huang–Rhys factor is 1.9. That makes the band 0.31 eV wide at half its height in the cold, and 0.32 eV at 300 K. The two states' parabolas cross 5.5 eV up, which is the classical barrier to capture without light. Any error in HSE06's gap passes into these energies. Stiff modes rule the phonons' mean energy, and far softer ones the atoms' motion, so that Huang–Rhys factor can't be trusted. In our tests in GaN, this method's emission peaks were 0.15 to 0.9 eV too low.", "No growth is in equilibrium with so unstable a crystal. Its own atoms' chemical potentials are on average 0.35 eV higher than those that are used, and one element's may be many times that, which would shift the formation energies, but not the levels.", "Only the nearest neighbours are listed, so longer bonds may be left out. HSE06 often makes so wide a gap too narrow, by a few tenths of an eV or, in the widest, by over 2 eV, so levels may lie further from one edge or both than is given, and one just inside the true gap may be missed. The edges' error also passes into the formation energies of charged states, and of those with a shallow or localised carrier.", "The remaining notes are on the crystal's structure and ground state.", "Its volume ends 6% smaller than in the measured structure from which it began. The calculation leaves out thermal and zero-point expansion."]}, "run_times": {"this_property": ["Our DFT code, r²SCAN single point, 2 runs (76 atoms): 12 s (12 k-points) and 17 s (48 k-points) on 16 vCPUs (Intel Xeon).", "Our DFT code, r²SCAN single point with band energies, 4 runs (76 atoms): from 11 s (12 k-points, bands at 8 k-points) to 31 s (12 k-points, bands at 42 k-points) on 16 vCPUs (Intel Xeon), summing to 70 s.", "Our DFT code, HSE06 single point with band energies (76 atoms, 10 k-points, bands at 2 k-points): 4.5 min on 32 vCPUs (Intel Xeon).", "Our DFT code, r²SCAN DFPT Γ-point phonons, permittivity and Born charges with their ground state (76 atoms, 20 k-points, further k-points of its own for the field's response): 4.7 min on 16 vCPUs (Intel Xeon).", "pydefect, finite-size charge corrections, 11 runs: 3 to 5 s each on 4 vCPUs, summing to 40 s.", "Its runs, timed or not, include those on the perfect crystal, and any on an element, but not those behind its hull of competing phases."]}}